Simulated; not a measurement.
{"material": "amorphous SiO₂/largely crystalline HfO₂ with an oxide layer of 75% Nb and 25% Ga", "family": "dipole layers between amorphous silica and largely crystalline hafnia", "design": {"dopant": "Ga", "codopant": "Nb", "share": 75}, "added_cations_1e14_per_cm2": {"Ga": 1.81, "Nb": 5.44}, "method": "Learned potentials made this structure. NEP89 quenched the two films, and PET-MAD relaxed them, and then, with every mass set to 25 u, melted the middle of the stack at 5000 K, held it at 3200 K for 4.5 ps, cooled it to 1400 K in 9 ps and then to 100 K, and relaxed it. r²SCAN at 500 eV (PAW, Γ point, dipole correction) then relaxed it for up to 12 steps, towards 0.12 eV/Å. Atoms tagged 0 stayed where the potentials put them, and those tagged 2 moved as one body. The undoped stacks' and crystalline oxides' values were calculated beforehand in the DFT code, with the same PAW files. A threshold shift is the vacuum step of a blank, which is the same stack with a layer of HfO₂, less this stack's.", "check_against_measurements": "This method missed its check: for six elements, differences between mean shifts were 0.32 V off, where 0.25 was allowed and predicting no change gives 0.44. That supports a large change's direction, and not its size. The other quantities are unchecked. No measured shift was compared for Ga. No measured shift was compared for Nb.", "limits": "There is no silicon channel, gate metal or fixed charge, and the layer was put at the interface by hand. The potentials have no explicit long-range electrostatics. PET-MAD's energies favour large dipoles more than r²SCAN's do, so it probably exaggerates differences between layers. The slab's free faces can set its gap. The melt's height is fixed by an assumed volume for each oxide, which the added thickness mostly repeats.", "note": "This is one small glass. Its step scatters from glass to glass by 0.6 to 1.2 V, depending on the layer, so only the mean of many is a prediction. A state's shares are as the DFT code divides it among the atoms, and another division would give other shares.", "zero_of_the_shifts": "The blank only adds HfO₂ to HfO₂, which should shift nothing, yet its vacuum step lies 0.26 ± 0.05 V from that of the stack with no layer, for an unknown cause. So the zero of these shifts is unsure by about that much, and those from the blank were mostly more negative than the measured ones. This layer's mean shift is negative from the blank and positive from the stack with no layer, so the calculation doesn't show which way it moves a threshold.", "threshold_shift_of_all_cells_V": {"mean": -0.053, "standard_error": 0.064, "cells": 125, "mean_from_the_stack_with_no_layer": 0.201}, "r2SCAN": {"vacuum_step_hafnia_less_silica_eV": -1.424, "slab_gap_eV": 3.211, "highest_filled_state_shares": {"O": 0.95, "Si": 0.0, "Hf": 0.04, "Ga": 0.0, "Nb": 0.0}, "lowest_empty_state_shares": {"O": 0.32, "Si": 0.0, "Hf": 0.03, "Ga": 0.0, "Nb": 0.65}, "threshold_shift_V": -0.266, "largest_force_left_eV_per_angstrom": 0.188, "dopants": {"Ga": {"effective_coordination_number": 4.21, "oxygen_bond_angstrom": 1.872, "share_of_its_oxygens_on_Si": 0.57, "share_of_its_oxygens_on_Hf": 0.43}, "Nb": {"effective_coordination_number": 5.18, "oxygen_bond_angstrom": 1.969, "share_of_its_oxygens_on_Si": 0.15, "share_of_its_oxygens_on_Hf": 0.78}}, "Si_O_Si_bridges": 43, "oxygens_on_one_Si": 10, "O_O_bonds": 0}, "structure_from_the_learned_potentials": {"cell_angstrom": [10.5, 10.5, 29.0], "elements": "O O O O O O O O O Si O O Si Si O Si Si Si O O O O O O O Si O O O O O Si O O O O O O O O O O Si Si Si O Si O O O Si O O O Si Si O O Si Si Si O Si O Si Si O O Si O Si Si O Hf O O O O O O O Hf Hf O O O Hf Hf O Hf O O O Hf Hf O Hf O O O Hf O O O O O O Hf O O O O Hf O O Hf O Hf Hf O O O O Hf O Hf O O O O O Hf O Hf Hf O Hf Hf O Hf O Hf O O Ga O O O O O O Ga Nb O Nb Nb O O O O Nb O O O O Nb Nb O O O", "tags": "10010001001010111010110111011000110111100011001000000010111011111011000022212112122111212112221111111212121121222111112212211211122222122122212211111111111111111111111111", "positions_angstrom": [[4.361, 2.946, 8.557], [7.977, 2.748, 6.681], [0.426, 9.484, 7.263], [1.632, 0.098, 14.391], [2.584, 2.646, 5.553], [4.185, 0.449, 6.014], [9.515, 9.741, 5.076], [1.644, 5.659, 9.768], [2.039, 4.202, 7.58], [7.746, 1.691, 7.876], [0.548, 0.661, 11.386], [6.371, 1.012, 7.42], [3.184, 1.829, 8.916], [0.568, 9.525, 5.637], [0.029, 0.538, 18.674], [5.063, 4.371, 9.058], [1.338, 6.344, 11.245], [9.56, 9.828, 8.051], [6.303, 10.489, 10.215], [1.297, 8.131, 5.139], [8.56, 6.367, 9.808], [3.912, 0.531, 9.527], [8.597, 4.931, 5.439], [7.974, 8.062, 11.584], [7.51, 2.181, 9.402], [1.576, 1.916, 11.468], [0.085, 3.268, 6.051], [7.036, 4.935, 12.172], [4.962, 4.336, 10.671], [8.351, 9.051, 7.296], [9.152, 0.88, 7.881], [5.559, 10.349, 6.672], [2.824, 1.468, 12.423], [0.959, 5.458, 12.588], [2.138, 6.81, 7.315], [2.166, 2.39, 10.047], [9.46, 9.079, 9.517], [7.418, 2.387, 15.308], [3.632, 5.283, 15.745], [9.245, 4.48, 8.023], [2.243, 1.184, 7.706], [7.773, 6.522, 7.39], [9.149, 7.761, 10.461], [3.959, 8.089, 11.773], [9.147, 3.828, 6.515], [1.614, 5.299, 5.257], [2.948, 0.18, 13.4], [8.038, 7.598, 5.054], [1.598, 0.23, 5.304], [6.657, 4.666, 8.65], [1.607, 3.85, 6.061], [4.051, 5.562, 8.573], [10.165, 6.702, 6.419], [6.602, 9.758, 5.533], [7.102, 1.313, 10.721], [1.216, 6.734, 5.98], [0.665, 3.071, 12.119], [5.165, 7.354, 12.515], [4.996, 9.84, 9.464], [2.69, 1.112, 6.136], [5.846, 3.886, 11.942], [0.086, 7.361, 11.081], [9.738, 0.596, 12.358], [4.457, 8.582, 10.3], [0.67, 4.063, 13.407], [8.066, 5.465, 8.571], [6.15, 10.305, 16.353], [9.734, 9.625, 13.1], [8.619, 6.443, 6.018], [5.19, 9.317, 7.904], [2.451, 5.576, 8.328], [8.099, 9.102, 5.684], [5.639, 3.941, 22.129], [4.17, 7.441, 23.516], [2.874, 2.194, 23.891], [4.096, 5.842, 20.148], [5.316, 9.191, 23.942], [7.154, 5.726, 20.233], [9.669, 2.516, 19.757], [8.169, 3.942, 21.939], [1.971, 1.789, 17.029], [6.756, 5.691, 22.42], [1.505, 2.194, 22.416], [4.777, 3.828, 18.385], [4.438, 2.142, 20.227], [9.624, 5.592, 19.86], [1.506, 9.193, 22.414], [10.059, 0.12, 15.198], [0.067, 2.191, 23.943], [3.309, 0.442, 19.854], [9.544, 9.143, 19.898], [2.875, 9.196, 23.889], [2.873, 5.697, 23.89], [4.169, 0.441, 23.519], [8.254, 4.018, 19.733], [7.464, 7.955, 18.018], [3.417, 3.884, 19.798], [4.77, 0.532, 18.338], [1.605, 5.875, 20.307], [1.899, 4.133, 18.424], [7.74, 7.306, 16.061], [2.919, 7.443, 21.932], [8.66, 9.19, 15.46], [5.314, 5.69, 23.942], [4.38, 9.186, 20.212], [8.124, 5.694, 23.895], [4.78, 2.54, 15.752], [5.892, 2.23, 18.654], [0.389, 3.944, 22.13], [6.998, 8.974, 20.328], [0.39, 7.443, 22.129], [0.068, 9.193, 23.942], [9.42, 7.442, 23.522], [5.834, 7.15, 15.958], [7.368, 0.47, 18.58], [2.642, 10.392, 16.278], [9.853, 1.87, 16.491], [8.812, 0.613, 19.882], [4.168, 3.94, 23.52], [8.17, 0.443, 21.937], [1.995, 3.57, 14.279], [8.126, 2.195, 23.896], [8.171, 7.442, 21.937], [4.026, 7.054, 16.626], [10.13, 7.283, 18.125], [6.757, 2.193, 22.422], [1.776, 8.97, 20.308], [6.815, 10.421, 13.654], [4.069, 0.483, 14.569], [2.919, 0.443, 21.933], [5.641, 0.443, 22.13], [9.422, 0.441, 23.52], [0.391, 0.443, 22.126], [1.505, 5.694, 22.416], [0.654, 9.083, 18.556], [5.316, 2.192, 23.946], [6.757, 9.192, 22.419], [5.996, 9.358, 18.661], [5.643, 7.442, 22.128], [9.419, 3.942, 23.523], [8.125, 9.195, 23.894], [8.376, 7.409, 19.774], [2.917, 3.943, 21.935], [0.067, 5.693, 23.944], [6.851, 6.713, 12.426], [4.835, 3.926, 13.246], [1.887, 2.088, 19.945], [7.674, 7.287, 13.987], [7.565, 3.357, 17.917], [7.082, 2.356, 20.319], [3.323, 8.61, 15.804], [8.049, 9.005, 13.478], [0.667, 2.394, 18.185], [4.715, 7.708, 18.371], [0.653, 5.69, 18.693], [3.351, 7.49, 19.872], [2.515, 9.978, 18.237], [3.375, 9.384, 12.581], [0.745, 9.628, 16.521], [9.944, 4.052, 14.495], [8.763, 3.543, 16.044], [8.251, 5.366, 16.163], [6.311, 2.329, 11.73], [2.212, 7.099, 18.208], [10.145, 4.13, 17.659], [6.047, 0.921, 15.015], [3.797, 3.756, 14.792], [9.735, 1.468, 13.71], [2.7, 7.101, 11.626], [8.439, 0.801, 11.438]]}, "structure_after_r2SCAN": {"cell_angstrom": [10.5, 10.5, 29.0], "elements": "O O O O O O O O O Si O O Si Si O Si Si Si O O O O O O O Si O O O O O Si O O O O O O O O O O Si Si Si O Si O O O Si O O O Si Si O O Si Si Si O Si O Si Si O O Si O Si Si O Hf O O O O O O O Hf Hf O O O Hf Hf O Hf O O O Hf Hf O Hf O O O Hf O O O O O O Hf O O O O Hf O O Hf O Hf Hf O O O O Hf O Hf O O O O O Hf O Hf Hf O Hf Hf O Hf O Hf O O Ga O O O O O O Ga Nb O Nb Nb O O O O Nb O O O O Nb Nb O O O", "tags": "10010001001010111010110111011000110111100011001000000010111011111011000022212112122111212112221111111212121121222111112212211211122222122122212211111111111111111111111111", "positions_angstrom": [[4.457, 2.949, 8.426], [7.977, 2.748, 6.681], [0.426, 9.484, 7.263], [2.0, 0.169, 14.088], [2.584, 2.646, 5.553], [4.185, 0.449, 6.014], [9.515, 9.741, 5.076], [1.71, 5.717, 9.781], [2.039, 4.202, 7.58], [7.746, 1.691, 7.876], [0.749, 0.797, 11.113], [6.371, 1.012, 7.42], [3.285, 1.852, 8.82], [0.568, 9.525, 5.637], [0.64, 0.631, 18.328], [5.072, 4.359, 9.054], [1.465, 6.462, 11.224], [9.56, 9.828, 8.051], [6.403, 10.524, 10.176], [1.297, 8.131, 5.139], [8.594, 6.355, 9.794], [3.986, 0.562, 9.494], [8.597, 4.931, 5.439], [7.992, 8.123, 11.449], [7.516, 2.241, 9.374], [1.757, 2.055, 11.262], [0.085, 3.268, 6.051], [7.041, 4.928, 12.128], [4.972, 4.201, 10.679], [8.351, 9.051, 7.296], [9.152, 0.88, 7.881], [5.559, 10.349, 6.672], [3.069, 1.594, 12.106], [1.317, 5.575, 12.59], [2.138, 6.81, 7.315], [2.303, 2.58, 9.86], [9.54, 9.065, 9.494], [7.934, 2.279, 15.1], [3.997, 5.1, 15.717], [9.245, 4.48, 8.023], [2.243, 1.184, 7.706], [7.773, 6.522, 7.39], [9.206, 7.748, 10.407], [4.139, 8.146, 11.701], [9.147, 3.828, 6.515], [1.614, 5.299, 5.257], [3.301, 0.381, 13.119], [8.038, 7.598, 5.054], [1.598, 0.23, 5.304], [6.657, 4.666, 8.65], [1.607, 3.85, 6.061], [4.051, 5.562, 8.573], [10.165, 6.702, 6.419], [6.602, 9.758, 5.533], [7.216, 1.335, 10.69], [1.216, 6.734, 5.98], [0.916, 3.215, 11.959], [5.226, 7.266, 12.476], [5.089, 9.876, 9.443], [2.69, 1.112, 6.136], [5.888, 3.821, 11.976], [0.096, 7.316, 11.097], [9.973, 0.632, 12.105], [4.681, 8.549, 10.235], [1.067, 4.124, 13.286], [8.066, 5.465, 8.571], [6.532, 10.215, 16.034], [10.03, 9.639, 12.786], [8.619, 6.443, 6.018], [5.19, 9.317, 7.904], [2.451, 5.576, 8.328], [8.099, 9.102, 5.684], [6.288, 4.019, 21.757], [4.818, 7.52, 23.145], [3.523, 2.273, 23.52], [4.771, 5.981, 19.79], [5.965, 9.269, 23.57], [7.799, 5.806, 19.865], [10.284, 2.602, 19.384], [8.818, 4.021, 21.567], [2.658, 2.022, 16.525], [7.405, 5.769, 22.048], [2.154, 2.273, 22.045], [5.401, 4.037, 18.09], [5.024, 2.268, 19.836], [10.276, 5.634, 19.569], [2.155, 9.271, 22.042], [10.465, 0.115, 14.902], [0.716, 2.269, 23.571], [3.926, 0.534, 19.496], [10.14, 9.246, 19.541], [3.524, 9.274, 23.517], [3.522, 5.776, 23.519], [4.818, 0.52, 23.147], [8.859, 4.073, 19.411], [7.986, 7.98, 17.689], [4.018, 4.023, 19.454], [5.379, 0.595, 18.061], [2.288, 5.907, 19.932], [2.482, 4.187, 18.091], [8.176, 7.245, 15.781], [3.568, 7.521, 21.56], [9.086, 9.181, 15.173], [5.963, 5.769, 23.57], [4.993, 9.246, 19.86], [8.773, 5.772, 23.524], [5.435, 2.44, 15.905], [6.41, 2.351, 18.209], [1.038, 4.022, 21.758], [7.633, 9.081, 19.959], [1.039, 7.522, 21.757], [0.717, 9.271, 23.57], [10.069, 7.521, 23.15], [6.282, 6.936, 15.668], [7.984, 0.529, 18.137], [3.116, 10.41, 15.914], [10.43, 1.926, 16.224], [9.376, 0.707, 19.48], [4.817, 4.019, 23.148], [8.818, 0.521, 21.566], [2.343, 3.565, 14.143], [8.774, 2.273, 23.525], [8.82, 7.52, 21.566], [4.472, 7.057, 16.252], [10.679, 7.347, 17.845], [7.406, 2.272, 22.05], [2.394, 9.029, 19.938], [7.134, 10.414, 13.396], [4.383, 0.847, 14.296], [3.568, 0.522, 21.561], [6.29, 0.522, 21.758], [10.071, 0.52, 23.149], [1.04, 0.521, 21.754], [2.153, 5.773, 22.044], [1.225, 9.158, 18.233], [5.965, 2.27, 23.575], [7.406, 9.271, 22.047], [6.578, 9.436, 18.298], [6.292, 7.52, 21.757], [10.068, 4.02, 23.152], [8.774, 9.274, 23.523], [8.982, 7.495, 19.409], [3.566, 4.021, 21.564], [0.715, 5.772, 23.572], [6.944, 6.715, 12.347], [5.032, 3.706, 13.384], [2.488, 2.143, 19.546], [8.009, 7.267, 13.752], [8.152, 3.412, 17.587], [7.687, 2.407, 19.922], [3.837, 8.664, 15.406], [8.359, 9.006, 13.244], [1.281, 2.467, 17.803], [5.2, 7.869, 17.911], [1.228, 5.748, 18.359], [3.962, 7.579, 19.491], [3.064, 10.128, 17.869], [3.832, 9.556, 12.442], [1.229, 9.672, 16.209], [10.305, 4.081, 14.302], [9.221, 3.526, 15.827], [8.774, 5.386, 15.959], [6.462, 2.294, 11.766], [2.753, 7.162, 17.828], [10.74, 4.188, 17.34], [6.482, 0.953, 14.794], [4.055, 3.454, 14.998], [10.062, 1.476, 13.472], [2.726, 7.408, 11.522], [8.636, 0.854, 11.253]]}, "run_times": ["melt and quench of 2 cells with the learned potential PET-MAD, 64 runs (170 atoms): 2,083 to 6,668 s each on 4 vCPUs (AMD EPYC, Intel Xeon).", "r²SCAN relaxation, 128 runs (170 atoms): 102 to 1,479 s each on 16 vCPUs (AMD EPYC, Intel Xeon).", "HSE06 single point, 4 runs (170 atoms): 487 to 857 s each on 16 vCPUs (AMD EPYC, Intel Xeon)."]}